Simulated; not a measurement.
{"material": "amorphous SiO₂/largely crystalline HfO₂ with an oxide layer of 75% B and 25% Lu", "family": "dipole layers between amorphous silica and largely crystalline hafnia", "design": {"dopant": "Lu", "codopant": "B", "share": 75}, "added_cations_1e14_per_cm2": {"B": 5.44, "Lu": 1.81}, "method": "Learned potentials made this structure. NEP89 quenched the two films, and PET-MAD relaxed them, and then, with every mass set to 25 u, melted the middle of the stack at 5000 K, held it at 3200 K for 4.5 ps, cooled it to 1400 K in 9 ps and then to 100 K, and relaxed it. r²SCAN at 500 eV (PAW, Γ point, dipole correction) then relaxed it for up to 12 steps, towards 0.12 eV/Å. Atoms tagged 0 stayed where the potentials put them, and those tagged 2 moved as one body. The undoped stacks' and crystalline oxides' values were calculated beforehand in the DFT code, with the same PAW files. A threshold shift is the vacuum step of a blank, which is the same stack with a layer of HfO₂, less this stack's.", "check_against_measurements": "This method missed its check: for six elements, differences between mean shifts were 0.32 V off, where 0.25 was allowed and predicting no change gives 0.44. That supports a large change's direction, and not its size. The other quantities are unchecked. No measured shift was compared for B. No measured shift was compared for Lu.", "limits": "There is no silicon channel, gate metal or fixed charge, and the layer was put at the interface by hand. The potentials have no explicit long-range electrostatics. PET-MAD's energies favour large dipoles more than r²SCAN's do, so it probably exaggerates differences between layers. The slab's free faces can set its gap. The melt's height is fixed by an assumed volume for each oxide, which the added thickness mostly repeats.", "note": "This is one small glass. Its step scatters from glass to glass by 0.6 to 1.2 V, depending on the layer, so only the mean of many is a prediction. A state's shares are as the DFT code divides it among the atoms, and another division would give other shares.", "zero_of_the_shifts": "The blank only adds HfO₂ to HfO₂, which should shift nothing, yet its vacuum step lies 0.26 ± 0.05 V from that of the stack with no layer, for an unknown cause. So the zero of these shifts is unsure by about that much, and those from the blank were mostly more negative than the measured ones. This layer's mean shift is negative from the blank and positive from the stack with no layer, so the calculation doesn't show which way it moves a threshold.", "threshold_shift_of_all_cells_V": {"mean": -0.133, "standard_error": 0.079, "cells": 128, "mean_from_the_stack_with_no_layer": 0.132}, "r2SCAN": {"vacuum_step_hafnia_less_silica_eV": -0.591, "slab_gap_eV": 3.975, "highest_filled_state_shares": {"O": 0.95, "Si": 0.0, "Hf": 0.05, "B": 0.0, "Lu": 0.0}, "lowest_empty_state_shares": {"O": 0.39, "Si": 0.0, "Hf": 0.6, "B": 0.01, "Lu": 0.0}, "threshold_shift_V": -0.832, "largest_force_left_eV_per_angstrom": 0.375, "dopants": {"B": {"effective_coordination_number": 2.98, "oxygen_bond_angstrom": 1.371, "share_of_its_oxygens_on_Si": 0.29, "share_of_its_oxygens_on_Hf": 0.59}, "Lu": {"effective_coordination_number": 5.72, "oxygen_bond_angstrom": 2.232, "share_of_its_oxygens_on_Si": 0.18, "share_of_its_oxygens_on_Hf": 0.82}}, "Si_O_Si_bridges": 41, "oxygens_on_one_Si": 14, "O_O_bonds": 0}, "structure_from_the_learned_potentials": {"cell_angstrom": [10.5, 10.5, 29.0], "elements": "O O Si O O O O O O Si Si O Si Si Si O O O Si O O O Si O O O Si Si O O Si O O O Si O Si O O Si O O O O O Si O Si O Si Si O O Si Si Si O O O O O Si O O O O Si Si O O O O Hf Hf O Hf O O Hf O Hf O O Hf Hf O Hf O Hf O O O O O O Hf O O O O O Hf O Hf O O Hf Hf O O Hf O O O O O O O O O Hf O O O O Hf O O Hf Hf Hf O O Hf O Hf Hf O O O O O Hf O O O O B O B O O B O B B O Lu O O O Lu O B", "tags": "10000100011111010100010000011110100100011101110110011100100100010010101011121212111122212122221111112211112121212221212212112212111122222222112211111111111111111111", "positions_angstrom": [[5.044, 4.275, 10.228], [2.27, 1.735, 8.503], [4.449, 5.534, 6.306], [8.019, 7.15, 5.313], [8.524, 3.012, 6.538], [0.597, 4.528, 10.644], [5.318, 6.712, 5.565], [0.569, 9.319, 8.753], [6.514, 10.289, 7.803], [2.609, 0.686, 9.723], [1.504, 7.697, 12.447], [5.905, 8.582, 9.915], [8.91, 3.961, 14.059], [2.277, 0.167, 12.01], [6.81, 8.898, 8.621], [8.627, 5.354, 13.264], [5.598, 1.404, 5.94], [8.33, 9.062, 9.235], [6.651, 0.181, 6.205], [6.735, 7.722, 7.511], [9.37, 0.597, 7.957], [1.913, 0.914, 13.392], [8.494, 4.187, 7.65], [1.124, 5.967, 8.429], [9.398, 8.479, 7.004], [2.342, 7.92, 7.282], [1.857, 1.486, 6.916], [9.538, 4.429, 10.099], [3.56, 0.78, 11.096], [2.281, 6.508, 13.24], [7.568, 5.362, 12.04], [7.057, 4.287, 8.351], [3.484, 4.605, 12.403], [2.818, 5.676, 6.212], [5.484, 4.293, 8.695], [1.472, 2.216, 15.649], [4.62, 2.615, 6.438], [8.17, 0.663, 5.768], [8.886, 5.684, 7.234], [5.878, 7.761, 11.305], [6.463, 8.335, 19.986], [4.66, 6.68, 11.228], [1.88, 10.378, 6.684], [2.37, 9.062, 12.327], [4.099, 9.711, 14.686], [0.639, 6.068, 9.963], [4.791, 5.529, 7.901], [2.733, 3.272, 15.455], [5.573, 8.72, 12.554], [1.972, 9.331, 7.917], [1.638, 6.504, 6.962], [8.213, 4.229, 11.016], [6.088, 4.818, 12.502], [4.77, 5.107, 11.577], [9.27, 1.555, 6.634], [6.573, 7.714, 5.891], [9.503, 6.083, 9.843], [0.367, 1.914, 6.357], [4.869, 4.063, 5.706], [3.865, 2.184, 14.934], [4.868, 2.918, 8.04], [9.285, 6.987, 6.352], [3.149, 9.836, 8.909], [7.254, 6.865, 11.496], [9.59, 3.572, 8.678], [6.321, 9.27, 5.419], [5.545, 9.6, 13.911], [9.541, 9.507, 8.26], [1.283, 0.453, 10.72], [3.066, 2.214, 6.118], [1.282, 7.175, 10.914], [0.346, 6.641, 5.96], [4.588, 3.263, 18.258], [8.276, 7.47, 19.648], [10.173, 0.414, 20.084], [3.184, 0.695, 22.15], [6.733, 0.651, 20.084], [8.434, 9.787, 21.671], [5.13, 9.959, 19.529], [6.683, 7.382, 23.684], [5.943, 2.219, 14.669], [4.93, 1.184, 17.907], [9.82, 6.161, 19.985], [2.688, 0.313, 15.452], [10.184, 5.942, 22.161], [3.18, 4.568, 23.634], [8.437, 3.278, 23.257], [2.146, 10.115, 17.346], [4.935, 8.53, 23.255], [3.128, 3.764, 16.912], [1.435, 7.059, 21.868], [4.933, 1.813, 21.864], [4.934, 7.061, 21.866], [3.182, 9.819, 23.618], [5.708, 3.628, 16.374], [8.481, 0.512, 19.124], [6.53, 8.884, 14.986], [0.119, 7.956, 13.248], [7.162, 5.464, 16.143], [8.84, 2.373, 18.748], [10.182, 7.381, 23.684], [3.184, 5.942, 22.161], [0.805, 8.564, 18.995], [1.524, 10.4, 19.358], [8.728, 4.732, 17.808], [3.078, 3.146, 19.492], [6.683, 5.945, 22.158], [10.4, 1.142, 14.308], [10.188, 2.128, 23.677], [7.518, 3.164, 14.122], [8.434, 8.532, 23.256], [2.369, 4.488, 14.466], [8.439, 4.537, 21.678], [1.438, 1.812, 21.859], [1.43, 9.784, 21.67], [6.992, 5.908, 19.96], [6.686, 9.824, 23.627], [7.894, 7.456, 17.733], [4.94, 9.785, 21.672], [10.189, 4.571, 23.635], [7.834, 8.897, 16.428], [3.184, 2.125, 23.684], [1.265, 1.86, 18.584], [5.281, 5.445, 17.757], [4.93, 4.535, 21.678], [4.934, 3.278, 23.259], [4.32, 8.413, 18.574], [6.685, 4.571, 23.629], [8.053, 4.077, 19.605], [0.566, 8.737, 16.896], [5.038, 6.793, 19.338], [3.334, 0.293, 20.039], [8.433, 7.061, 21.867], [10.186, 0.693, 22.151], [6.684, 2.131, 23.68], [1.434, 8.528, 23.255], [6.684, 0.696, 22.152], [3.187, 7.379, 23.687], [10.184, 9.822, 23.626], [8.436, 1.812, 21.864], [9.451, 10.041, 13.565], [1.005, 9.866, 15.168], [1.437, 3.277, 23.257], [1.434, 4.533, 21.676], [1.074, 6.912, 17.002], [6.629, 10.069, 17.836], [6.309, 3.407, 19.297], [9.881, 8.83, 14.016], [9.489, 1.444, 15.969], [6.042, 4.9, 16.728], [6.596, 1.084, 16.122], [9.27, 9.749, 17.725], [1.802, 3.081, 18.994], [5.948, 0.624, 13.536], [6.023, 0.669, 17.243], [8.374, 4.949, 16.519], [1.006, 4.158, 18.702], [10.332, 2.928, 17.191], [3.287, 6.168, 19.954], [10.034, 2.965, 13.52], [9.461, 8.391, 15.322], [1.302, 6.313, 19.01], [9.306, 4.45, 15.615], [2.687, 5.214, 13.349]]}, "structure_after_r2SCAN": {"cell_angstrom": [10.5, 10.5, 29.0], "elements": "O O Si O O O O O O Si Si O Si Si Si O O O Si O O O Si O O O Si Si O O Si O O O Si O Si O O Si O O O O O Si O Si O Si Si O O Si Si Si O O O O O Si O O O O Si Si O O O O Hf Hf O Hf O O Hf O Hf O O Hf Hf O Hf O Hf O O O O O O Hf O O O O O Hf O Hf O O Hf Hf O O Hf O O O O O O O O O Hf O O O O Hf O O Hf Hf Hf O O Hf O Hf Hf O O O O O Hf O O O O B O B O O B O B B O Lu O O O Lu O B", "tags": "10000100011111010100010000011110100100011101110110011100100100010010101011121212111122212122221111112211112121212221212212112212111122222222112211111111111111111111", "positions_angstrom": [[5.169, 4.358, 10.263], [2.27, 1.735, 8.503], [4.449, 5.534, 6.306], [8.019, 7.15, 5.313], [8.524, 3.012, 6.538], [0.698, 4.53, 10.614], [5.318, 6.712, 5.565], [0.569, 9.319, 8.753], [6.514, 10.289, 7.803], [2.667, 0.703, 9.705], [1.701, 7.81, 12.372], [5.952, 8.494, 9.915], [9.54, 4.074, 13.92], [2.496, 0.239, 11.989], [6.81, 8.898, 8.621], [9.088, 5.405, 13.071], [5.598, 1.404, 5.94], [8.331, 9.067, 9.232], [6.651, 0.181, 6.205], [6.735, 7.722, 7.511], [9.37, 0.597, 7.957], [2.252, 1.021, 13.367], [8.494, 4.187, 7.65], [1.124, 5.967, 8.429], [9.398, 8.479, 7.004], [2.342, 7.92, 7.282], [1.857, 1.486, 6.916], [9.636, 4.411, 10.086], [3.705, 0.856, 10.99], [2.422, 6.6, 13.168], [7.826, 5.302, 12.045], [7.057, 4.287, 8.351], [3.679, 4.662, 12.45], [2.818, 5.676, 6.212], [5.484, 4.293, 8.695], [2.03, 2.404, 15.629], [4.62, 2.615, 6.438], [8.17, 0.663, 5.768], [8.886, 5.684, 7.234], [6.128, 7.769, 11.351], [7.354, 8.872, 19.873], [4.893, 6.716, 11.489], [1.88, 10.378, 6.684], [2.644, 9.123, 12.25], [4.627, 9.907, 14.526], [0.703, 6.087, 9.98], [4.791, 5.529, 7.901], [3.276, 3.47, 15.37], [6.08, 8.847, 12.516], [1.972, 9.331, 7.917], [1.638, 6.504, 6.962], [8.339, 4.127, 11.01], [6.338, 4.702, 12.583], [4.993, 5.12, 11.667], [9.27, 1.555, 6.634], [6.573, 7.714, 5.891], [9.564, 6.071, 9.883], [0.367, 1.914, 6.357], [4.869, 4.063, 5.706], [4.344, 2.43, 14.684], [4.868, 2.918, 8.04], [9.285, 6.987, 6.352], [3.149, 9.836, 8.909], [7.436, 6.773, 11.483], [9.59, 3.572, 8.678], [6.321, 9.27, 5.419], [6.086, 9.844, 13.793], [9.541, 9.507, 8.26], [1.404, 0.471, 10.766], [3.066, 2.214, 6.118], [1.378, 7.222, 10.876], [0.346, 6.641, 5.96], [5.43, 3.72, 18.039], [9.146, 8.057, 19.442], [11.004, 0.799, 19.781], [4.1, 1.178, 21.934], [7.763, 1.13, 19.801], [9.35, 10.269, 21.455], [6.082, 10.473, 19.345], [7.599, 7.864, 23.469], [6.409, 2.582, 14.251], [5.79, 1.639, 17.759], [10.634, 6.63, 19.743], [3.27, 0.542, 15.304], [11.1, 6.425, 21.945], [4.096, 5.051, 23.419], [9.353, 3.76, 23.042], [2.872, 10.453, 17.203], [5.851, 9.012, 23.04], [3.803, 3.966, 16.769], [2.351, 7.541, 21.653], [5.848, 2.296, 21.649], [5.85, 7.543, 21.651], [4.098, 10.302, 23.402], [6.303, 4.049, 15.953], [9.409, 1.035, 18.652], [7.093, 9.187, 14.889], [0.351, 8.22, 13.158], [7.914, 5.78, 15.858], [9.834, 2.971, 18.768], [11.098, 7.863, 23.468], [4.1, 6.424, 21.946], [1.78, 8.929, 18.932], [2.423, 10.824, 19.221], [9.567, 5.273, 17.56], [4.003, 3.635, 19.36], [7.599, 6.428, 21.942], [10.86, 1.281, 14.591], [11.104, 2.611, 23.462], [8.205, 3.209, 13.947], [9.35, 9.015, 23.04], [2.681, 4.725, 14.543], [9.355, 5.02, 21.462], [2.354, 2.295, 21.643], [2.345, 10.267, 21.455], [7.829, 6.403, 19.821], [7.602, 10.307, 23.412], [7.997, 7.701, 17.7], [5.855, 10.268, 21.456], [11.105, 5.053, 23.42], [8.341, 9.038, 16.374], [4.1, 2.608, 23.469], [2.186, 2.306, 18.492], [6.005, 5.816, 17.433], [5.846, 5.017, 21.463], [5.849, 3.76, 23.044], [5.342, 8.976, 18.277], [7.6, 5.054, 23.414], [8.92, 4.656, 19.409], [1.269, 8.969, 16.945], [6.04, 7.303, 18.984], [4.246, 0.757, 19.836], [9.348, 7.544, 21.651], [11.102, 1.176, 21.936], [7.6, 2.614, 23.465], [2.35, 9.011, 23.04], [7.6, 1.178, 21.937], [4.102, 7.861, 23.471], [11.099, 10.305, 23.41], [9.351, 2.295, 21.649], [9.796, 10.266, 13.875], [1.529, 10.086, 15.192], [2.353, 3.76, 23.041], [2.35, 5.016, 21.46], [1.868, 7.197, 16.958], [7.58, 10.648, 17.514], [7.214, 3.912, 18.935], [10.273, 9.002, 14.123], [10.167, 1.508, 16.5], [6.73, 5.268, 16.384], [7.052, 1.503, 15.719], [9.868, 9.482, 17.948], [2.723, 3.519, 18.895], [6.402, 0.857, 13.292], [6.776, 1.144, 16.952], [9.119, 5.299, 16.29], [1.893, 4.592, 18.625], [11.2, 3.458, 17.204], [4.287, 6.682, 19.705], [10.682, 3.02, 13.561], [10.047, 8.472, 15.416], [2.238, 6.727, 19.004], [9.988, 4.646, 15.415], [2.903, 5.353, 13.365]]}, "run_times": ["melt and quench of 2 cells with the learned potential PET-MAD, 64 runs (164 atoms): 1,990 to 3,538 s each on 4 vCPUs (AMD EPYC, Intel Xeon).", "r²SCAN relaxation, 128 runs (164 atoms): 103 to 1,039 s each on 16 vCPUs (AMD EPYC, Intel Xeon).", "HSE06 single point, 4 runs (164 atoms): 439 to 869 s each on 16 vCPUs (AMD EPYC, Intel Xeon)."]}